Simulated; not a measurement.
{"formula": "La3CuSnSe7", "space_group": "P6_3", "property": "point defect", "of": {"defect": "La vacancy"}, "method": {"name": "HSE06 supercell at one k-point, with the atoms held where r²SCAN+rVV10 left them after a search in PBEsol, and corrected for its size", "program": "VASP 6.6.1, with our DFT code for the band gap and the permittivities, and pydefect 0.10.1 for the correction", "known_error": "This sort of defect wasn't checked systematically, but donors' levels deeper than 0.1 eV were 0.3 eV from measured ones on average, and anion vacancies' 0.5 eV; it binds localised holes less deeply than our study in r²SCAN, by up to 2 eV in the widest gaps."}, "notes": ["Charges from +1 to −3 were calculated, in a supercell of 48 atoms whose images lie 10.7 Å apart. There, at one mean-value k-point, away from Γ, VASP relaxed 49 defect structures with PBEsol, and then, with r²SCAN+rVV10, the best at each charge that the defect held. A relaxation stops, often at its first step in the second functional, once it is predicted to gain under 4 meV more in the first or 8 meV in the second, and that gain is counted. One that runs out of steps may have up to 50 meV left. The size correction (after Kumagai and Oba) uses a static permittivity of 15.6 to 19.4 by axis.", "Only the nearest neighbours are listed, so longer bonds may be left out.", "The remaining notes are on the crystal's structure and ground state.", "r²SCAN+rVV10 puts Cu's and Ag's filled d levels too high, so such a compound's gap is typically 0.6 to 1.1 eV too narrow, and can close."], "caution": "Some of these results are doubtful; see the notes after them.", "values": {"host_band_gap_eV": 2.18, "stable_charges": [1, -2, -3], "transition_levels": [{"charges": "+1/-2", "above_valence_band_eV": 0.59, "below_conduction_band_eV": 1.59}, {"charges": "-2/-3", "above_valence_band_eV": 0.94, "below_conduction_band_eV": 1.24}]}, "structure": {"cell": {"a": 10.719, "c": 6.313}, "sites": [["La", "6c", 0.1372, 0.3561, 0], ["Cu", "2a", 0, 0, 0.4624], ["Sn", "2b", "1/3", "2/3", 0.5805], ["Se", "2b", "1/3", "2/3", 0.1865], ["Se", "6c", 0.0858, 0.5702, 0.7452], ["Se", "6c", 0.099, 0.2532, 0.475]], "relaxed_in": "r²SCAN+rVV10", "starting_structure": "a calculated one from the Materials Project"}, "ground_state": {"method": "r²SCAN+rVV10", "program": "our DFT code", "energy_above_hull_meV_per_atom": 0, "magnetic_order": "none"}, "notes_on_the_results": {"notes": ["VASP then ran HSE06 on six of the defect's structures and on the perfect cell, with the atoms held. Those are the states that were stable in r²SCAN or might become so, and the hybrid hasn't tested any other charge. The valence-band top is the perfect cell's highest level, moved by r²SCAN's step from its k-point to the true top, and the gap of 2.2 eV is HSE06's by our DFT code. These values leave out spin–orbit coupling, which narrows the ground state's gap by 0.08 eV.", "As the Fermi level rises through the gap, the defect's charge goes from +1 to −2, then −3. (+1/−2) lies 0.59 eV above the valence-band top and 1.59 eV below the conduction-band bottom. It takes more than one electron at once (negative U), and there the charge 0 lies 0.31 eV higher and −1 lies 0.33 eV higher. (−2/−3) lies 0.94 eV above the valence-band top and 1.24 eV below the conduction-band bottom.", "Counting from the valence-band top, the study from r²SCAN+rVV10's energies, in the same gap, has (+1/−2) unsettled at 0.42 eV; (−2/−3) at 1.10 eV. That study's energy at a charge of −2 isn't plain r²SCAN's, whose self-interaction tends to spread a carrier. The trapped hole's energy is taken from its orbital, as calculated in the same structure without that carrier. Not all of that study's levels are settled.", "At a charge of −3, its 8 nearest Se (at first 2.96 to 3.45 Å away) move about 0.05 Å outwards, and its nearest Cu (at first 3.34 Å away) moves about 0.05 Å inwards. At a charge of −2, with one unpaired electron and 42% of the atoms' spin on one Cu, its 8 nearest Se (at first 2.96 to 3.45 Å away) move by up to 0.2 Å outwards and 0.1 Å inwards, and its nearest Cu (at first 3.34 Å away) moves about 0.25 Å inwards. At a charge of +1, one Se atom nearby moves 2.3 Å towards the site, and then has 1 Cu at 2.30 Å and 2 Se at 2.46 to 2.52 Å.", "With self-interaction taken out, the study in r²SCAN traps a hole 1.10 eV from the valence-band top, at a charge of −2. Methods can differ by half an eV or more on such a carrier, even on one structure.", "At a charge of +1 at least one starting structure didn't settle, or rearranged the whole cell, and is left out. At a charge of −1 or above, the vacancy's holes can bond the anions around it in many ways. So further starting structures brought those anions together, or moved one towards the empty site. The most promising new structures, if any, were also relaxed in r²SCAN+rVV10, and count where it finds them clearly lower. A still lower one isn't ruled out."]}, "run_times": {"this_property": ["Our DFT code, r²SCAN single point, 2 runs (24 atoms): 25 s (36 k-points) and 38 s (96 k-points) on 4 vCPUs (Intel Xeon 6975P-C).", "Our DFT code, r²SCAN single point with band energies, 3 runs (24 atoms): from 46 s (45 k-points, bands at 4 k-points) to 82 s (36 k-points, bands at 38 k-points) on 4 vCPUs (AMD EPYC), summing to 3.1 min.", "Our DFT code, HSE06 single point with band energies (24 atoms, 36 k-points, bands at 3 k-points): 8.8 min on 32 vCPUs (AMD EPYC).", "Our DFT code, r²SCAN DFPT Γ-point phonons, permittivity and Born charges with their ground state (24 atoms, 45 k-points, further k-points of its own for the field's response): 54 min on 4 vCPUs (AMD EPYC 7R43).", "pydefect, finite-size charge corrections, 67 runs: 2 to 6 s each on 4 vCPUs (AMD EPYC), summing to 2.9 min.", "Its runs, timed or not, include those on the perfect crystal, and the semilocal search for the defect's structures."]}}